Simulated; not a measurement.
{"property": "capture of carriers at a defect's level", "host": "wurtzite ZnO", "formula": "ZnO", "space_group": "P6_3mc", "defect": "S on a site of O next to S on a site of O", "symbol": "S_O–S_O", "level": "(+1/0)", "series": ["Capture at the levels of S_O–S_O in wurtzite ZnO", "Capture at the (+1/0) level of S_O in wurtzite ZnO, alone and with a neighbouring defect"], "method": "Every value is calculated by DFT, and not measured, in our plane-wave PAW DFT code. Each is under its method's name: the screened hybrid HSE06; DD-r²SCAN, which is r²SCAN with a share of 1/ε∞ = 0.229 of unscreened exact exchange; the middle-range hybrid HISS; or plain r²SCAN, whose gap is too narrow. The cell has 140 sites, on r²SCAN's lattice, with one mean-value k-point and smooth cutoffs centred on 510 eV (HSE06 and HISS) and 540 eV (DD-r²SCAN and r²SCAN). Each charge's start came from a search of many sites, shapes and spins in r²SCAN and HSE06, on an earlier build. HSE06 relaxed those starts. To find two states that a downhill path joins, one charge's structure is then given the other charge and relaxed. Each method relaxed both states at those spins, and followed each along the line through the minima, with closed shells kept unpolarised. Lower electronic states were searched for at both minima's structures, and not at the other points. The points take a looser SCF tolerance than the default, which moved a test's energy by under 0.2 meV. Where the carrier leaves its orbital on the defect, the difference of the two curves is extended as a straight line. Levels have Kumagai and Oba's correction (Phys. Rev. B 89, 195205), and count from that method's own band edges. The ions beyond the cell are added, as a second vibration that a point charge displaces, to the relaxation energies, Huang–Rhys factors, light, barriers and cross-sections. Cross-sections follow Alkauskas, Yan and Van de Walle (Phys. Rev. B 90, 075202), on each method's anharmonic curves. All take HSE06's electron–phonon coupling with the bands within 26 meV of the edge, uncorrected for the cell's charge, and a point charge's Sommerfeld factor at HSE06's harmonic mean mass. That analysis is by our own code. There is no spin–orbit coupling, dispersion term, vibrational entropy or narrowing of the gap by vibrations.", "lab_check": {"result": "This kind missed most of the marks that were set before it was compared with measurements. Only its levels passed. The figures are HSE06's, mostly for Si, Ge and GaN, and no gate oxide or silicon nitride was checked.", "levels": "Passed in HSE06 and DD-r²SCAN, and missed in the other two. 55 of 57 were found, and missed by 0.13 eV on average (10% of the gap), and by up to 0.67. DD-r²SCAN's missed by 0.13, HISS's by 0.18 and r²SCAN's by 0.28. Differences within a host missed by 0.14 eV, which is 90% of their mean size, though those over 0.2 eV had the right sign in 93% of pairs. The only three in oxides (Ga₂O₃ and ZnO) were all about 0.4 eV too shallow (34 to 71% of their depth). HSE06's gaps of GaN and AlN are 8% too narrow, and the other hybrids' 5 to 16% too wide. Oxides' gaps may be further off.", "relaxation_energies": "Missed. 20 were too large by 0.17 eV on average (53% of the measured mean), as an offset and not a factor, and the other hybrids' were larger still. In GaN about 0.07 eV of that comes from how the measured ones are defined. Changes within a host were good to 28%, and those over 0.1 eV had the right sign in 96% of pairs. Ten phonon energies were 37% too low, largely as they leave out the ions beyond the cell.", "light": "Missed. All 16 energies were too low, by 0.45 eV on average (17%; DD-r²SCAN's missed by 12% and HISS's by 11%) and by up to 1.3 in ZnO, though changes over 0.2 eV within a host all had the right sign. Ten widths in GaN were within 11% on average, but their order was unreliable.", "cross_sections": "Missed badly. 30 of 44 got a value. The 16 that release under three times their relaxation energy were off by a median factor of 10, and by up to 10⁵. The other 14 were off by a median factor of about 6,000, and by up to 10¹⁰ or more, nearly all too low, as were all 7 at attractive centres.", "barriers": "Missed. The cross-sections' own had a value for only 11, which missed by 0.02 eV on average, or as much as their size. Of the 16 classical barriers on the curves, 8 were under 0.1 eV, and the rest were 0.12 to 2.3 eV. So a high barrier or a small cross-section here doesn't show that the real capture is slow."}, "known_error": "A random sample, of 69 levels of 25 defects, was repeated in HSE06 in a cell about twice as large, at one k-point. In gaps over 2 eV the levels moved by 0.3% of the gap on average, the relaxation energies by 1.5% of their mean and the barriers by 5% of theirs. In narrower gaps those were 1.3%, 7% and 27%, the last mostly in a few cases. Cross-sections typically moved under twofold, but at worst by over 10⁵ (in Ge). By the later, fuller set of those repeats, about one in nine distances between the minima, and one in seven Huang–Rhys factors, moved by 10% or more. Searching 26 crossings in all coordinates changed their barriers by about 20% of their mean, and lowered 5 by over 0.1 eV. In a small cell, VASP's HSE06 repeated 172 sums of the two relaxation energies to 0.3% of their mean in the wider gaps, and to 0.5% in the narrower. In one more it ended in another electronic state, and was 55% higher. A barrier that rests on an extended curve is rough. Searching 61 defects again, with three times the random moves, found a lower state at 7 of their 183 stable charges (4%).", "definitions": "Q is the mass-weighted distance along the straight line from the higher charge's minimum (x = 0) to the lower's (x = 1). A charge's relaxation energy is its energy at the other's structure above its own minimum. Its phonon energy is from the cell's curvature along Q about that minimum, and its Huang–Rhys factor counts the phonons in its relaxation. A barrier on the curves is the least classical energy at which the two states meet, with the carrier at its band's edge. Tunnelling or a crossing off the line can make a real activation energy far lower, and a repulsive centre's field adds to it. Marcus's is (released − λ)²/4λ, for the mean relaxation energy λ, where the two are within twofold. A capture is inverted if it releases more than the final charge's relaxation energy. Light's energies are vertical ones, between the level and that band's edge. They're given where they lie in the gap and both charges keep the carrier on the defect, and don't show that it glows. A width is at half height, for a Gaussian. It takes one vibration along the line for all those in the cell, and so is narrower than they would give wherever soft and stiff ones both take part. A cross-section is for direct capture by many phonons alone, into one final structure, and is the coefficient over √(3kT/m), with the density-of-states mass. It leaves out capture through excited or hydrogen-like states, other vibrations, Auger capture and light, so a real one can be far larger. The carrier is taken to be in its band, though many oxides trap holes by themselves. A host's atom between the sites, with an empty site beside it, has sometimes just swung aside by about 1 Å, with its bonds whole. A small v is a vacancy.", "notes_with_values_in_HSE06_unless_they_name_another_method": ["Some of these results are doubtful; see the notes after them."], "band_gap_eV": {"HSE06": 2.54, "DD-r²SCAN": 3.35, "HISS": 3.46, "r²SCAN": 1.26}, "level_above_valence_band_eV": {"HSE06": 0.45, "DD-r²SCAN": 0.82, "HISS": 0.8, "r²SCAN": -0.1}, "distance_between_the_minima_u½Å": {"HSE06": 3.6, "DD-r²SCAN": 3.56, "HISS": 3.64, "r²SCAN": 1.32}, "longest_move_of_an_atom_Å": {"HSE06": 0.24, "DD-r²SCAN": 0.24, "HISS": 0.24, "r²SCAN": 0.08}, "part_of_each_relaxation_energy_from_ions_beyond_the_cell_eV": 0.21, "states": [{"charge": 1, "net_spin_μB": 1, "structure_in_HSE06": "One S lies on a 4-fold site of O, with 4 Zn at 2.27 to 2.34 Å. One S lies on a 4-fold site of O, with 4 Zn at 2.27 to 2.34 Å. Those two atoms are 3.00 Å apart.", "relaxation_is_a_rough_one_from_an_extended_curve_in": "r²SCAN", "relaxation_energy_eV": {"HSE06": 0.54, "DD-r²SCAN": 0.58, "HISS": 0.67, "r²SCAN": 0.26}, "phonon_energy_meV": {"HSE06": 15, "DD-r²SCAN": 16, "HISS": 18, "r²SCAN": 13}, "Huang_Rhys_factor": {"HSE06": 24.0, "DD-r²SCAN": 26.0, "HISS": 29.0, "r²SCAN": 6.6}}, {"charge": 0, "net_spin_μB": 0, "structure_in_HSE06": "One S lies on a 4-fold site of O, with 4 Zn at 2.23 to 2.25 Å. One S lies on a 4-fold site of O, with 4 Zn at 2.23 to 2.25 Å. Those two atoms are 3.42 Å apart.", "relaxation_energy_eV": {"HSE06": 0.78, "DD-r²SCAN": 0.83, "HISS": 0.92, "r²SCAN": 0.29}, "phonon_energy_meV": {"HSE06": 19, "DD-r²SCAN": 20, "HISS": 21, "r²SCAN": 20}, "Huang_Rhys_factor": {"HSE06": 33.0, "DD-r²SCAN": 34.0, "HISS": 37.0, "r²SCAN": 7.2}}], "electron_capture": {"reaction": "S_O–S_O(+1) + e⁻ → S_O–S_O(0)", "centre": "attractive", "energy_released_eV": {"HSE06": 2.09, "DD-r²SCAN": 2.53, "HISS": 2.66, "r²SCAN": 1.36}, "barrier_rests_on_an_extended_curve_in": "r²SCAN", "barrier_on_the_curves_eV": {"r²SCAN": "0.5 to 0.8, by where the extension begins"}, "Marcus's_barrier_eV": {"HSE06": 0.78, "DD-r²SCAN": 1.17, "HISS": 1.1, "r²SCAN": 1.06}, "emitted_light_eV": {"HSE06": 1.31, "DD-r²SCAN": 1.7, "HISS": 1.74, "r²SCAN": 1.06}, "its_width_at_0_K_eV": {"HSE06": 0.4, "DD-r²SCAN": 0.41, "HISS": 0.43, "r²SCAN": 0.31}, "absorbed_light_that_frees_the_carrier_eV": {"DD-r²SCAN": 3.11, "HISS": 3.32}, "doubts_on_the_cross_section": "The coupling along the line is very weak, as it is where symmetry forbids it, so other vibrations, or a band just past the edge, may carry the capture. With the coupling at S_O–S_O(+1) instead, HSE06 gives 1.2e-22 cm². An attractive centre often captures much faster through its hydrogen-like states.", "direct_multiphonon_cross_section_at_300_K_cm²": {"HSE06": 1.5e-21, "DD-r²SCAN": 8.1e-24, "HISS": 8.9e-24}, "its_range_among_the_hybrids_in_decades": 2.3, "in_HSE06": {"coupling_eV_per_u½Å": 0.0005, "coupling_taken_at": "S_O–S_O(0)", "Sommerfeld_factor_at_300_K": 8.9, "coefficient_at_300_K_cm³_per_s": 3.5e-14, "cross_section_cm²": {"150 K": 3.4e-23, "450 K": 1.4e-20}, "its_activation_energy_near_300_K_eV": 0.15}}, "hole_capture": {"reaction": "S_O–S_O(0) + h⁺ → S_O–S_O(+1)", "centre": "neutral", "energy_released_eV": {"HSE06": 0.45, "DD-r²SCAN": 0.82, "HISS": 0.8, "r²SCAN": -0.1}, "barrier_rests_on_an_extended_curve_in": "DD-r²SCAN and HISS", "barrier_on_the_curves_eV": {"HSE06": 0.0, "DD-r²SCAN": 0.03, "HISS": 0.01}, "Marcus's_barrier_eV": {"HSE06": 0.02, "DD-r²SCAN": 0.0, "HISS": 0.0, "r²SCAN": 0.13}, "emitted_light_eV": {"DD-r²SCAN": 0.24, "HISS": 0.14}, "absorbed_light_that_frees_the_carrier_eV": {"HSE06": 1.23, "DD-r²SCAN": 1.65, "HISS": 1.72, "r²SCAN": 0.2}, "doubts_on_the_cross_section": "A value over 2.5e-14 cm² passes what s-wave scattering allows at 300 K, so it only shows that the capture is very fast.", "direct_multiphonon_cross_section_at_300_K_cm²": {"HSE06": 5.1e-14, "DD-r²SCAN": 2.5e-14, "HISS": 4.5e-14, "r²SCAN": 3.5e-17}, "its_range_among_the_hybrids_in_decades": 0.3, "in_HSE06": {"coupling_eV_per_u½Å": 0.032, "coupling_taken_at": "S_O–S_O(+1)", "Sommerfeld_factor_at_300_K": 1.0, "coefficient_at_300_K_cm³_per_s": 4.6e-07, "cross_section_cm²": {"150 K": 8.4e-14, "450 K": 3.7e-14}, "its_activation_energy_near_300_K_eV": -0.02}}, "agreement_between_methods": {"the_level_lies": {"in the gap's lower half": "HSE06, DD-r²SCAN and HISS", "outside the gap": "r²SCAN"}, "the_lower_barrier_on_the_curves_is": {"the hole's": "HSE06, DD-r²SCAN and HISS"}, "the_electron's_capture_is": {"inverted": "HSE06, DD-r²SCAN, HISS and r²SCAN"}, "the_hole's_capture_is": {"not inverted": "HSE06 and r²SCAN", "inverted": "DD-r²SCAN and HISS"}, "range_of_λ_among_the_hybrids_as_percent_of_its_mean": 19}, "atoms_in_HSE06": {"orbital_that_takes_the_carrier": "By Löwdin's projections at x = 0.5 and one k-point, which can make like atoms differ, it has 32% on S2 (mostly p) and 32% on S1 (mostly p), and 4% on the half of the atoms that is furthest from the defect.", "bonds_and_near_distances_that_change_most_Å_from_+1_to_0": ["S1–S2 3.00 → 3.42", "Zn7–S2 2.338 → 2.232", "Zn6–S1 2.337 → 2.232", "Zn1–O2 1.892 → 1.943", "Zn1–O1 1.890 → 1.939", "Zn5–S2 2.296 → 2.255", "Zn4–S1 2.294 → 2.254"], "columns": "atom | place at x = 0, in Å from the defect's middle | move to x = 1, in Å | moments at x = 0 and 1, in μB | Bader charges likewise", "nearest_atoms": ["S1 | -0.74 1.30 0.01 | -0.12 0.17 0.03 | 0.32 0.00 | -0.80 -1.00", "S2 | 0.74 -1.30 -0.01 | 0.10 -0.19 0.03 | 0.33 0.00 | -0.80 -1.00", "Zn1 | -1.20 -0.69 1.00 | 0.17 0.10 -0.14 | 0.04 0.00 | 1.15 1.13", "Zn2 | 2.64 -0.31 0.79 | -0.03 -0.03 -0.01 | 0.01 0.00 | 1.24 1.22", "Zn3 | 1.05 2.46 0.79 | -0.04 -0.01 -0.01 | 0.01 0.00 | 1.24 1.22", "Zn4 | -0.81 1.38 -2.29 | -0.01 0.01 0.06 | 0.01 0.00 | 1.25 1.23", "Zn5 | 0.78 -1.39 -2.30 | 0.00 -0.01 0.07 | 0.01 0.00 | 1.25 1.23", "Zn6 | -2.64 2.42 0.78 | -0.05 0.07 0.01 | 0.04 0.00 | 1.24 1.22", "Zn7 | 0.77 -3.50 0.77 | 0.04 -0.08 0.02 | 0.05 0.00 | 1.24 1.22", "O1 | -2.60 -1.51 0.03 | 0.05 0.03 0.01 | 0.00 0.00 | -1.29 -1.30", "O2 | -0.88 -0.50 2.85 | 0.02 0.01 -0.06 | 0.00 0.00 | -1.29 -1.31"]}, "curves_in_HSE06": {"columns": "x | Q in u½Å | the cell's energy in eV above its own minimum, of S_O–S_O(+1) | of S_O–S_O(0). Brackets mark a point that the curve leaves out, as one charge's electrons are changing their state there or before it, and a dash one that wasn't obtained.", "points": ["-2.14 | -7.72 | 2.388 | –", "-1.67 | -6.01 | 1.442 | (4.073)", "-1.18 | -4.26 | 0.647 | 2.869", "-0.63 | -2.27 | 0.163 | 1.563", "0.00 | 0.00 | 0.000 | 0.567", "0.25 | 0.90 | 0.022 | 0.315", "0.50 | 1.80 | 0.087 | 0.139", "0.75 | 2.70 | 0.190 | 0.034", "1.00 | 3.60 | 0.328 | 0.000", "1.50 | 5.40 | (0.676) | 0.139", "2.04 | 7.34 | – | 0.605", "2.57 | 9.26 | – | 1.409", "3.12 | 11.23 | – | 2.610"]}, "host_crystal": {"primitive_cell_Å": ["3.2354 0.0000 0.0000", "-1.6177 2.8020 0.0000", "0.0000 0.0000 5.2115"], "supercell_matrix": [[2, 4, -1], [1, -3, -1], [-4, -3, -1]], "nearest_image_Å": 12.4, "means_over_directions_in_r²SCAN": {"optical_permittivity": 4.36, "static_permittivity": 9.08, "mean_longitudinal_optical_phonon_meV": 70}, "masses_of_one_band_and_valley_in_HSE06": {"electron": {"density_of_states": 0.25, "harmonic_mean": 0.25}, "hole": {"density_of_states": 1.7, "harmonic_mean": 0.7}}}, "notes_on_the_results": {"notes_with_values_in_HSE06_unless_they_name_another_method": ["S_O–S_O(+1) is never the lowest charge (a negative U), by at least 0.12 eV: +2 and 0 are equal at 0.58 eV from the valence band's edge.", "In the search for starts this pair at 0 lay above its separated parts at every Fermi level, so there it isn't bound, and would last only while they can't move.", "In r²SCAN the level lies outside the gap, so one of the two charges would give up its carrier to a band."]}, "run_times": ["HSE06 relaxation and search for lower electronic states in our DFT code, 3 runs (140 atoms): 18 to 21 s each on one H100.", "HSE06 in our DFT code: both charges' relaxations, the points of both curves, and the searches for lower electronic states (140 atoms): 135 s on one H100.", "HSE06 relaxation of the perfect supercell, and band edges in the primitive cell, in our DFT code (140 atoms): 13 s on one H200.", "HSE06 electron–phonon couplings with the band edges in our DFT code (140 atoms): 101 s on one H100.", "DD-r²SCAN in our DFT code: both charges' relaxations, the points of both curves, and the searches for lower electronic states (140 atoms): 193 s on one H100.", "DD-r²SCAN relaxation of the perfect supercell, and band edges in the primitive cell, in our DFT code (140 atoms): 17 s on one H200.", "HISS in our DFT code: both charges' relaxations, the points of both curves, and the searches for lower electronic states (140 atoms): 185 s on one H100.", "HISS relaxation of the perfect supercell, and band edges in the primitive cell, in our DFT code (140 atoms): 26 s on one H200.", "r²SCAN in our DFT code: both charges' relaxations, the points of both curves, and the searches for lower electronic states (140 atoms): 534 s on 32 vCPUs (Intel Xeon 6975P-C).", "r²SCAN relaxation of the perfect supercell, and band edges in the primitive cell, in our DFT code (140 atoms): 12 s on 32 vCPUs (AMD EPYC)."]}